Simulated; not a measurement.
{"formula": "MgHgTe2", "space_group": "Pmn2_1", "property": "Seebeck coefficient against doping and temperature", "of": {"carriers": "electrons"}, "method": {"name": "Boltzmann equation at a constant relaxation time, on HSE06's bands with spin–orbit coupling, as our own script fitted them to its levels and r²SCAN's", "program": "The DFT code and BoltzTraP2 26.3.1", "known_error": "In our tests on 16 doped crystals with gaps under 1 eV in r²SCAN, it missed 66 measured coefficients by 20 μV/K in the median, and nine in ten by under 70. Our checks add no k-points between the lines that a note describes, so a value can occasionally be off by several times what they show, above all where many bands cross near an edge, as in a supercell."}, "notes": ["Each mass is that of one parabolic band with as many electrons and the same conductivity or Seebeck coefficient.", "The values without an axis are for grains of all orientations side by side.", "While one sign of carrier conducts, the coefficient depends on how the relaxation time changes with energy, and not on its length. The second set of values has scattering in proportion to the density of states, which in doped crystals missed measurements by more, nearly always falling short, and sometimes had the wrong sign.", "The highest power factor is sought among the dopings of 10¹⁷ to 10²¹ per cm³ that give the coefficient the carriers' own sign, and leave the Fermi level within 0.5 eV of the gap.", "Doping only moves the Fermi level in the static crystal's bands, which is crude at 10²¹ per cm³. Phonon drag and polarons are left out, and whether the crystal can be so doped or so heated isn't calculated.", "The remaining notes are on the crystal's structure and ground state.", "Without spin–orbit coupling, a narrow gap in r²SCAN+rVV10 of a compound of Sb, Te, Hg or Tl can be too wide as well as too narrow.", "With spin–orbit coupling a gap in r²SCAN+rVV10 is usually too narrow, so it needn't be nearer the real one than the gap without."], "caution": "Some of these results are doubtful; see the notes after them.", "structure": {"cell": {"a": 4.598, "b": 9.135, "c": 6.483}, "sites": [["Mg", "2a", 0, 0.1231, 0], ["Hg", "2a", 0, 0.6255, 0.0043], ["Te", "2a", 0, 0.3714, 0.2505], ["Te", "2a", 0, 0.8793, 0.2586]], "relaxed_in": "r²SCAN+rVV10", "starting_structure": "a calculated one from the Alexandria database"}, "values": {"net_doping_per_cm3": [1e+18, 1e+19, 1e+20, 1e+21], "seebeck_coefficient_microvolt_per_K": {"300 K": [-219, -75, -22, null], "600 K": [-310, -137, -46, null], "900 K": [-370, -187, -74, null]}, "seebeck_coefficient_with_scattering_by_density_of_states_microvolt_per_K": {"300 K": [-171, -38, 2, null], "600 K": [-251, -82, 4, null], "900 K": [-302, -120, 0, null]}, "seebeck_coefficient_by_axis_microvolt_per_K": {"a": {"300 K": [-220, -75, -25, null], "600 K": [-311, -138, -53, null], "900 K": [-373, -191, -89, null]}, "b": {"300 K": [-219, -75, -21, null], "600 K": [-310, -137, -42, null], "900 K": [-368, -185, -66, null]}, "c": {"300 K": [-219, -74, -20, null], "600 K": [-309, -136, -39, null], "900 K": [-367, -183, -59, null]}}, "conductivity_over_relaxation_time_1e18_per_ohm_m_s": {"300 K": [0.23, 2.0, 12, null], "600 K": [0.21, 1.9, 11, null], "900 K": [0.18, 1.7, 11, null]}, "conductivity_over_relaxation_time_by_axis_1e18_per_ohm_m_s": {"a": {"300 K": [0.27, 2.4, 15, null], "600 K": [0.24, 2.2, 14, null], "900 K": [0.22, 2.0, 14, null]}, "b": {"300 K": [0.21, 1.8, 11, null], "600 K": [0.19, 1.7, 10, null], "900 K": [0.17, 1.5, 9.5, null]}, "c": {"300 K": [0.2, 1.8, 9.8, null], "600 K": [0.18, 1.6, 9.4, null], "900 K": [0.16, 1.5, 8.7, null]}}, "undoped_seebeck_coefficient_microvolt_per_K": {"600 K": -600, "900 K": -400}, "undoped_seebeck_coefficient_with_scattering_by_density_of_states_microvolt_per_K": {"600 K": -954, "900 K": -636}, "undoped_seebeck_coefficient_by_axis_microvolt_per_K": {"a": {"600 K": -412, "900 K": -287}, "b": {"600 K": -851, "900 K": -558}, "c": {"600 K": -653, "900 K": -420}}, "undoped_conductivity_over_relaxation_time_1e18_per_ohm_m_s": {"600 K": 4.9e-05, "900 K": 0.0037}, "undoped_conductivity_over_relaxation_time_by_axis_1e18_per_ohm_m_s": {"a": {"600 K": 6.6e-05, "900 K": 0.0048}, "b": {"600 K": 4e-05, "900 K": 0.003}, "c": {"600 K": 4.2e-05, "900 K": 0.0032}}, "undoped_carriers_of_each_sign_per_cm3": {"600 K": 190000000000000.0, "900 K": 1.6e+16}, "fermi_level_above_the_conduction_band_bottom_eV": {"300 K": [0.01, 0.13, 0.46, null], "600 K": [-0.05, 0.11, 0.45, null], "900 K": [-0.14, 0.07, 0.42, null]}, "conductivity_mass_in_electron_masses": {"300 K": [0.12, 0.14, 0.24, null], "600 K": [0.14, 0.15, 0.25, null], "900 K": [0.16, 0.17, 0.26, null]}, "seebeck_mass_in_electron_masses": {"300 K": [0.11, 0.12, 0.16, null], "600 K": [0.12, 0.12, 0.17, null], "900 K": [0.13, 0.13, 0.18, null]}, "highest_power_factor_over_relaxation_time_1e10_W_per_m_K2_s": {"300 K": 1.3, "600 K": 3.5, "900 K": 6.3}, "doping_at_that_power_factor_per_cm3": {"300 K": 3e+18, "600 K": 1e+19, "900 K": 2e+19}, "seebeck_coefficient_at_that_power_factor_microvolt_per_K": {"300 K": -136, "600 K": -140, "900 K": -133}, "gap_of_these_bands_eV": 1.14}, "ground_state": {"method": "r²SCAN+rVV10", "program": "dft", "energy_above_hull_meV_per_atom": 12, "magnetic_order": "none"}, "notes_on_the_results": {"notes": ["The bands are r²SCAN's, corrected by a fit to HSE06's own levels at 38 k-points. Near the edges the fit misses a point that is left out of it by about 4 meV, on average.", "The bands have a gap of 1.14 eV, against a gap of 0.83 eV in r²SCAN with spin–orbit coupling.", "Within 0.3 eV of their bottom, the conduction bands have minima at Γ (one valley).", "The sums count the calculated bands' states within 1.2 eV of the band edges, with BoltzTraP2's limit on the Fermi function's argument (fd._FD_XMAX) set to 60. For the second set, our script finds the mean squared velocity at each energy in bins of 0.005 meV, on up to eight randomly shifted k-meshes.", "BoltzTraP2 interpolated the bands from 572 k-points that symmetry leaves distinct, and misses further points near the edges by about 1 meV. The crystal's lattice planes lie up to 9.1 Å apart, so each k-point near a band edge was put on a line of 16 across the zone, at right angles to those planes. As a check, the sums were repeated with lines of half as many, and with a Fourier series that is smoother from one line to the next, each time with other random shifts. That changes the given tables of Seebeck coefficients and conductivities by 1% or less, with a coefficient's size taken as at least 86 μV/K and at most 500.", "The undoped values hang on the gap, and the coefficient above all on the assumption that electrons and holes have the same relaxation time. At 600 and 900 K they hold only for a perfect crystal, since a real one's defects can outnumber so few carriers. At 300 K so few carriers cross the gap that they aren't given.", "A null Seebeck coefficient at one doping is where the Fermi level would lie over 0.5 eV beyond the gap, which wasn't calculated."]}, "run_times": {"this_property": ["r²SCAN single point, 2 runs (8 atoms): 10 s (36 k-points) and 19 s (140 k-points) on 4 vCPUs (AMD EPYC).", "r²SCAN single point with band energies, 2 runs (8 atoms, 36 k-points): 16 s (bands at 15 k-points) and 27 s (bands at 78 k-points) on 4 vCPUs (AMD EPYC).", "r²SCAN+SOC single point with band energies, 4 runs (8 atoms, 36 k-points): from 18 s (bands at 31 k-points) to 33 s (bands at 69 k-points) on 16 vCPUs (AMD EPYC), summing to 98 s.", "r²SCAN+SOC single point with band energies, 2 runs (8 atoms, 36 k-points): 19 s (bands at 4 k-points) and 30 s (bands at 8 k-points) on 4 vCPUs (AMD EPYC).", "Gaussian-process model of a hybrid's correction to the bands, 3 runs: 1 to 2 s each on 4 vCPUs (AMD EPYC), summing to 5 s.", "HSE06+SOC single point with band energies, 2 runs (8 atoms, 18 k-points, light settings): 2.8 min (bands at 12 k-points) and 4.5 min (bands at 18 k-points) on 16 vCPUs.", "r²SCAN+SOC single point with band energies, 4 runs (8 atoms, 36 k-points, bands at 100 k-points): 94 s to 2.0 min each on 16 vCPUs (Intel Xeon), summing to 7.0 min.", "BoltzTraP2, band interpolation and Boltzmann transport, 3 runs (8 atoms, 12 bands): from 30 s (381 irreducible k-points) to 40 s (572 irreducible k-points) on 4 vCPUs (AMD EPYC), summing to 1.7 min.", "BoltzTraP2, band interpolation and search for valleys (8 atoms, 12 bands, 178 irreducible k-points): 7 s on 4 vCPUs (AMD EPYC).", "Together these used 4.5 vCPU-hours."]}}